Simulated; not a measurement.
{"formula": "Zn4B6O12S", "space_group": "I-43m", "property": "piezoelectric response", "method": {"name": "r²SCAN, from the Berry phases and stresses of strained cells, the Born charges and the vibrations at Γ, at 0 K", "program": "dft", "known_error": "In our tests of r²SCAN on three crystals like wurtzite, d₃₃ was 2 to 20% from the measured one, and a soft crystal's coefficients, or those whose electrons' and atoms' parts largely cancel, can be much further off."}, "notes": ["The coefficients are the independent ones of one domain, in Voigt's notation, with x along a and y in the plane of a and b. e is for a held strain, and d for a free crystal.", "The remaining notes are on the crystal's structure and ground state.", "The gap in r²SCAN is typically 20 to 30% too narrow, by our tests."], "caution": "Some of these results are doubtful; see the notes after them.", "structure": {"cell": {"a": 7.622}, "sites": [["Zn", "8c", 0.1711, 0.1711, 0.1711], ["B", "12d", 0.25, 0.5, 0], ["O", "24g", 0.1429, 0.1429, 0.425], ["S", "2a", 0, 0, 0]], "relaxed_in": "r²SCAN", "starting_structure": "a measured one from the Crystallography Open Database"}, "values": {"largest_longitudinal_e_C_per_m2": 0.07, "largest_longitudinal_d_pC_per_N": 0.4, "largest_shear_d_pC_per_N": 0.7, "size_of_hydrostatic_d_pC_per_N": 0.0, "largest_longitudinal_g_mV_m_per_N": 5.8, "largest_thickness_coupling_k2_percent": 0.0, "largest_shear_thickness_coupling_k2_percent": 0.1, "largest_clamped_film_e31f_C_per_m2": 0.07, "largest_harvesting_figure_GPa": 0.1, "e_C_per_m2": {"e14": -0.06}, "d_pC_per_N": {"d14": -0.7}, "elastic_constants_GPa": {"C11": 298, "C12": 139, "C44": 99.3}}, "ground_state": {"method": "r²SCAN", "program": "dft", "energy_above_hull_meV_per_atom": 0, "magnetic_order": "none"}, "notes_on_the_results": {"notes": ["The longitudinal e is largest in size along [111], at −0.07 C/m². Of that, −0.25 comes from the electrons with the atoms held, and +0.18 from the atoms' shifts, to which the vibration at 882 cm⁻¹ (51% O and 49% B, by kinetic energy) gives +0.40.", "A plate's most nearly longitudinal thickness vibration has a coupling k² of under 0.1%, however the plate is cut. A shear thickness vibration's k² is up to 0.1%, with the normal along [110].", "In a film that its substrate holds in the plane, the transverse coefficient e₃₁,f, which is the charge on its faces for a stretch in the plane, is up to 0.07 C/m² in size, with the film's normal along (x, y, z) = (0.48, 0.48, 0.73). The harvesting figure e₃₁,f²/ε is up to 0.1 GPa, with the normal along (x, y, z) = (0.48, 0.48, 0.73), where the film's relative permittivity is 7.4.", "In size, the largest longitudinal d is 0.4 pC/N, along [111]. The largest voltage coefficient g of a plate with electrodes on its faces, which is d over the free crystal's permittivity, both along its normal, is 5.8 mV m/N, along [111]. The largest shear coefficient of any cut is 0.7 pC/N in size, with the field along [001], and the shear in the plane normal to the field. The crystal isn't polar, so an equal pressure on all sides gives no polarisation.", "No total e here reaches 0.1 C/m², and two programs' values can differ by 0.02 C/m², so e and the figures that follow from it are rough."]}, "run_times": {"this_property": ["r²SCAN DFPT Γ-point phonons, permittivity and Born charges with their ground state (23 atoms, 4×4×4 k-mesh): 2.5 min on 16 vCPUs (AMD EPYC).", "r²SCAN single point with Berry-phase polarisation, 3 runs (23 atoms, 4×4×4 k-mesh): 19 to 35 s each on 4 vCPUs (AMD EPYC), summing to 80 s.", "Together these used 46 vCPU-minutes."]}}